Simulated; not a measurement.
{"material": "amorphous SiO₂/largely crystalline HfO₂ with an oxide layer of 75% Dy and 25% Sr", "family": "dipole layers between amorphous silica and largely crystalline hafnia", "design": {"dopant": "Dy", "codopant": "Sr", "share": 25}, "added_cations_1e14_per_cm2": {"Dy": 5.44, "Sr": 1.81}, "method": "Learned potentials made this structure. NEP89 quenched the two films, and PET-MAD relaxed them, and then, with every mass set to 25 u, melted the middle of the stack at 5000 K, held it at 3200 K for 4.5 ps, cooled it to 1400 K in 9 ps and then to 100 K, and relaxed it. r²SCAN in our DFT code at 500 eV (PAW, Γ point, dipole correction) then relaxed it for up to 12 steps, towards 0.12 eV/Å. Atoms tagged 0 stayed where the potentials put them, and those tagged 2 moved as one body. The undoped stacks' and crystalline oxides' values were calculated beforehand in our DFT code, with the same PAW files. A threshold shift is the vacuum step of a blank, which is the same stack with a layer of HfO₂, less this stack's. The learned potential is poor for open 4f shells, so it melted Y in place of Dy, and only the DFT relaxation tells the two apart. There Dy is trivalent, with its 4f electrons held in the core, so their levels are left out of the gap.", "check_against_measurements": "This method missed its check: for six elements, differences between mean shifts were 0.32 V off, where 0.25 was allowed and predicting no change gives 0.44. That supports a large change's direction, and not its size. The other quantities are unchecked. Measured with Dy alone, in other stacks: about −0.25 V from a 1 nm cap, of which an unknown share reached the interface (Van Elshocht et al., Journal of Vacuum Science and Technology B 27, 209, 2009). Measured with Sr alone, in other stacks: the most negative of five caps of unknown dose (Kirsch et al., Applied Physics Letters, 2008), whose shifts were 0.25 to 0.6 V in size (Sivasubramani et al., VLSI Symposium 2007).", "limits": "There is no silicon channel, gate metal or fixed charge, and the layer was put at the interface by hand. The potentials have no explicit long-range electrostatics. PET-MAD's energies favour large dipoles more than r²SCAN's do, so it probably exaggerates differences between layers. The slab's free faces can set its gap. The melt's height is fixed by an assumed volume for each oxide, which the added thickness mostly repeats.", "note": "This is one small glass. Its step scatters from glass to glass by 0.6 to 1.2 V, depending on the layer, so only the mean of many is a prediction. A state's shares are as our DFT code divides it among the atoms, and another division would give other shares.", "caution": "Some of these results are doubtful; see the notes after them.", "zero_of_the_shifts": "The blank only adds HfO₂ to HfO₂, which should shift nothing, yet its vacuum step lies 0.26 ± 0.05 V from that of the stack with no layer, for an unknown cause. So the zero of these shifts is unsure by about that much, and those from the blank were mostly more negative than the measured ones.", "threshold_shift_of_all_cells_V": {"mean": -0.654, "standard_error": 0.077, "cells": 128, "mean_from_the_stack_with_no_layer": -0.39}, "r2SCAN": {"vacuum_step_hafnia_less_silica_eV": -2.331, "slab_gap_eV": 3.608, "highest_filled_state_shares": {"O": 0.94, "Si": 0.04, "Hf": 0.0, "Dy": 0.0, "Sr": 0.02}, "lowest_empty_state_shares": {"O": 0.39, "Si": 0.0, "Hf": 0.61, "Dy": 0.0, "Sr": 0.0}, "threshold_shift_V": 0.387, "largest_force_left_eV_per_angstrom": 0.078, "dopants": {"Dy": {"effective_coordination_number": 5.08, "oxygen_bond_angstrom": 2.243, "share_of_its_oxygens_on_Si": 0.52, "share_of_its_oxygens_on_Hf": 0.43}, "Sr": {"effective_coordination_number": 4.37, "oxygen_bond_angstrom": 2.444, "share_of_its_oxygens_on_Si": 1.0, "share_of_its_oxygens_on_Hf": 0.0}}, "Si_O_Si_bridges": 41, "oxygens_on_one_Si": 14, "O_O_bonds": 0}, "structure_from_the_learned_potentials": {"cell_angstrom": [10.5, 10.5, 29.0], "elements": "O O O O O Si Si O Si Si Si Si O O O O O O Si O O O Si O Si Si O Si Si O O O O O O Si O O O O Si O O O O Si Si Si O O O Si Si Si O O O O O O O Si O O O Si O O Si Si O O Hf Hf O Hf Hf O Hf O O O O O Hf O O O O Hf O O Hf Hf Hf Hf Hf O Hf O O Hf Hf O O O O O O O O Hf O O Hf O Hf O O O O O Hf O O Hf O O O O O Hf O O O O Hf O Hf O O O Hf O O O O O Dy O Dy O O O O Dy Dy O Sr Dy Dy Sr O", "tags": "1110001010101101001111000100110001011100111010110101001111011100011100002121211222111211111221211111222121112222222222212111111221222111211212221111111111111111111", "positions_angstrom": [[7.32, 0.766, 9.884], [1.078, 7.934, 9.558], [0.847, 4.404, 12.79], [3.056, 2.138, 5.349], [9.836, 2.84, 7.642], [6.588, 8.017, 8.599], [0.161, 4.169, 14.26], [6.633, 6.939, 7.395], [2.642, 8.236, 9.357], [5.746, 5.693, 6.907], [4.795, 5.735, 13.415], [9.728, 3.36, 6.088], [9.21, 9.743, 10.658], [4.119, 2.269, 13.983], [7.892, 8.933, 8.444], [3.204, 0.551, 11.01], [4.562, 0.267, 6.517], [6.863, 2.815, 7.582], [6.162, 7.94, 11.604], [2.486, 3.156, 11.142], [5.804, 4.361, 13.623], [6.355, 7.434, 10.07], [1.737, 2.535, 6.183], [1.404, 1.349, 7.259], [3.181, 6.99, 6.762], [0.568, 6.43, 9.987], [0.522, 5.616, 8.591], [4.098, 9.515, 7.383], [8.899, 9.227, 12.198], [6.705, 2.154, 14.689], [2.936, 9.624, 8.535], [5.341, 8.984, 8.272], [10.031, 4.957, 6.213], [1.143, 1.25, 12.346], [1.696, 6.51, 6.361], [1.92, 1.61, 10.98], [3.249, 8.409, 10.858], [4.658, 6.844, 14.582], [3.284, 7.019, 8.397], [5.412, 4.876, 8.268], [5.597, 2.652, 13.57], [0.807, 1.586, 9.734], [5.658, 6.528, 12.254], [1.871, 3.975, 6.951], [3.423, 5.115, 12.799], [6.883, 3.196, 5.987], [1.276, 6.316, 16.248], [2.178, 4.601, 11.863], [3.531, 8.483, 6.26], [0.496, 6.482, 17.732], [0.426, 2.668, 5.227], [3.688, 9.673, 11.801], [5.512, 3.273, 8.382], [0.095, 1.511, 8.215], [9.716, 6.397, 10.759], [9.038, 4.142, 13.976], [1.842, 5.744, 10.798], [7.682, 8.1, 12.148], [6.562, 4.777, 5.858], [6.086, 1.922, 12.188], [8.065, 3.084, 10.989], [8.465, 10.222, 9.283], [9.449, 0.382, 8.117], [4.343, 6.039, 6.182], [8.344, 2.953, 5.38], [6.827, 2.114, 10.721], [5.603, 2.795, 9.891], [5.326, 9.302, 11.878], [0.892, 5.282, 7.053], [4.426, 1.811, 6.14], [4.299, 2.592, 7.563], [5.72, 2.302, 5.292], [7.401, 1.532, 23.343], [0.408, 2.519, 19.621], [2.148, 0.389, 23.762], [0.396, 7.937, 19.53], [3.9, 1.539, 23.342], [5.608, 8.93, 19.875], [9.197, 0.066, 18.092], [2.145, 5.642, 23.77], [0.398, 2.792, 21.764], [9.148, 8.082, 23.712], [2.163, 10.438, 15.981], [0.316, 9.184, 17.939], [3.92, 2.325, 19.669], [5.653, 0.388, 23.766], [2.141, 1.366, 19.726], [2.651, 5.624, 16.663], [0.401, 1.242, 17.973], [7.391, 2.442, 19.627], [7.256, 1.012, 17.887], [0.396, 5.318, 21.955], [3.896, 6.792, 23.34], [2.071, 0.008, 18.046], [9.149, 9.45, 22.233], [5.586, 4.852, 18.272], [7.577, 7.924, 19.686], [5.74, 3.844, 20.093], [9.231, 5.163, 18.367], [8.115, 8.355, 15.101], [9.146, 5.64, 23.773], [0.398, 1.535, 23.343], [5.65, 9.453, 22.237], [5.694, 1.253, 19.864], [5.648, 5.644, 23.769], [2.073, 9.247, 20.018], [7.582, 8.954, 17.981], [2.182, 3.843, 20.18], [7.401, 0.067, 21.945], [5.648, 2.831, 23.717], [9.149, 2.827, 23.725], [2.147, 9.456, 22.234], [2.145, 8.084, 23.706], [0.397, 8.044, 21.753], [7.399, 6.789, 23.342], [0.397, 0.07, 21.947], [9.148, 4.199, 22.25], [7.408, 2.79, 21.764], [5.644, 8.085, 23.712], [3.862, 3.686, 18.188], [3.899, 8.044, 21.754], [9.123, 1.398, 19.713], [2.31, 5.112, 18.579], [1.992, 6.694, 19.839], [9.172, 0.176, 16.065], [5.653, 10.311, 18.196], [0.45, 4.03, 18.259], [7.403, 8.039, 21.756], [3.897, 5.317, 21.957], [3.532, 8.823, 17.859], [3.902, 0.07, 21.95], [5.648, 4.205, 22.247], [2.15, 2.83, 23.717], [7.523, 3.734, 18.009], [9.089, 3.921, 20.103], [9.265, 6.698, 19.681], [0.396, 6.791, 23.339], [1.509, 7.742, 15.551], [3.68, 7.927, 19.631], [9.147, 0.384, 23.763], [9.2, 9.234, 20.058], [7.4, 5.316, 21.956], [2.145, 4.203, 22.246], [3.9, 2.792, 21.76], [0.634, 2.723, 14.756], [3.974, 0.91, 18.043], [10.197, 8.739, 12.988], [3.23, 9.737, 13.368], [3.553, 8.672, 15.405], [8.277, 10.468, 13.075], [10.197, 8.937, 15.098], [0.438, 5.416, 15.228], [6.883, 6.397, 18.656], [5.588, 9.499, 16.225], [5.911, 5.203, 16.357], [2.262, 1.32, 14.257], [7.533, 3.993, 15.676], [4.215, 6.173, 18.897], [9.43, 1.993, 12.626], [7.281, 10.452, 15.043], [6.893, 7.278, 16.395], [8.076, 5.368, 11.848], [8.555, 5.742, 16.584]]}, "structure_after_r2SCAN": {"cell_angstrom": [10.5, 10.5, 29.0], "elements": "O O O O O Si Si O Si Si Si Si O O O O O O Si O O O Si O Si Si O Si Si O O O O O O Si O O O O Si O O O O Si Si Si O O O Si Si Si O O O O O O O Si O O O Si O O Si Si O O Hf Hf O Hf Hf O Hf O O O O O Hf O O O O Hf O O Hf Hf Hf Hf Hf O Hf O O Hf Hf O O O O O O O O Hf O O Hf O Hf O O O O O Hf O O Hf O O O O O Hf O O O O Hf O Hf O O O Hf O O O O O Dy O Dy O O O O Dy Dy O Sr Dy Dy Sr O", "tags": "1110001010101101001111000100110001011100111010110101001111011100011100002121211222111211111221211111222121112222222222212111111221222111211212221111111111111111111", "positions_angstrom": [[7.228, 0.651, 9.804], [1.09, 7.915, 9.591], [0.898, 4.118, 12.562], [3.056, 2.138, 5.349], [9.836, 2.84, 7.642], [6.588, 8.017, 8.599], [0.075, 3.955, 13.96], [6.633, 6.939, 7.395], [2.644, 8.225, 9.339], [5.746, 5.693, 6.907], [4.858, 5.493, 13.307], [9.728, 3.36, 6.088], [9.242, 9.779, 10.629], [3.98, 2.125, 13.818], [7.892, 8.933, 8.444], [3.343, 0.474, 10.893], [4.562, 0.267, 6.517], [6.863, 2.815, 7.582], [6.201, 7.8, 11.561], [2.635, 3.072, 10.946], [5.812, 4.088, 13.43], [6.334, 7.329, 10.016], [1.737, 2.535, 6.183], [1.404, 1.349, 7.259], [3.181, 6.99, 6.762], [0.619, 6.391, 10.001], [0.522, 5.616, 8.591], [4.098, 9.515, 7.383], [8.899, 9.135, 12.127], [6.525, 1.815, 14.595], [2.936, 9.624, 8.535], [5.341, 8.984, 8.272], [10.031, 4.957, 6.213], [1.309, 1.151, 12.251], [1.696, 6.51, 6.361], [2.061, 1.533, 10.885], [3.303, 8.341, 10.818], [4.783, 6.565, 14.525], [3.284, 7.019, 8.397], [5.412, 4.876, 8.268], [5.491, 2.39, 13.449], [0.811, 1.545, 9.737], [5.726, 6.366, 12.198], [1.871, 3.975, 6.951], [3.449, 4.984, 12.706], [6.883, 3.196, 5.987], [1.286, 5.859, 15.924], [2.25, 4.462, 11.719], [3.531, 8.483, 6.26], [0.525, 5.965, 17.424], [0.426, 2.668, 5.227], [3.771, 9.608, 11.723], [5.512, 3.273, 8.382], [0.095, 1.511, 8.215], [9.796, 6.328, 10.821], [8.982, 3.866, 13.591], [1.915, 5.677, 10.739], [7.746, 7.966, 12.001], [6.562, 4.777, 5.858], [6.007, 1.688, 12.077], [8.016, 2.92, 10.857], [8.462, 10.21, 9.253], [9.449, 0.382, 8.117], [4.343, 6.039, 6.182], [8.344, 2.953, 5.38], [6.748, 1.983, 10.648], [5.553, 2.766, 9.88], [5.387, 9.166, 11.866], [0.892, 5.282, 7.053], [4.426, 1.811, 6.14], [4.299, 2.592, 7.563], [5.72, 2.302, 5.292], [7.338, 0.927, 23.023], [0.335, 1.984, 19.32], [2.085, -0.217, 23.443], [0.359, 7.344, 19.209], [3.837, 0.934, 23.023], [5.551, 8.361, 19.615], [9.137, -0.502, 17.887], [2.082, 5.037, 23.451], [0.334, 2.187, 21.444], [9.085, 7.476, 23.392], [2.112, 10.056, 15.807], [0.263, 8.621, 17.642], [3.866, 1.793, 19.351], [5.589, -0.217, 23.446], [2.086, 0.817, 19.473], [2.479, 4.851, 16.224], [0.334, 0.682, 17.751], [7.332, 1.902, 19.291], [7.217, 0.471, 17.593], [0.332, 4.712, 21.636], [3.832, 6.187, 23.021], [2.018, -0.525, 17.834], [9.085, 8.844, 21.914], [5.519, 4.304, 17.91], [7.511, 7.348, 19.378], [5.67, 3.28, 19.754], [9.141, 4.625, 18.054], [8.004, 7.948, 14.83], [9.082, 5.035, 23.454], [0.334, 0.93, 23.024], [5.586, 8.848, 21.918], [5.646, 0.698, 19.573], [5.584, 5.039, 23.45], [2.022, 8.655, 19.708], [7.488, 8.413, 17.706], [2.118, 3.29, 19.84], [7.337, -0.538, 21.626], [5.584, 2.225, 23.398], [9.086, 2.222, 23.406], [2.084, 8.85, 21.914], [2.081, 7.478, 23.386], [0.334, 7.438, 21.434], [7.335, 6.184, 23.023], [0.334, -0.535, 21.628], [9.084, 3.594, 21.931], [7.344, 2.184, 21.445], [5.581, 7.479, 23.392], [3.797, 3.133, 17.852], [3.835, 7.439, 21.434], [9.045, 0.845, 19.466], [2.237, 4.539, 18.21], [1.958, 6.11, 19.526], [9.211, -0.37, 15.874], [5.575, 9.778, 17.956], [0.352, 3.486, 17.945], [7.339, 7.434, 21.436], [3.834, 4.711, 21.638], [3.579, 8.364, 17.608], [3.838, -0.535, 21.63], [5.585, 3.599, 21.928], [2.086, 2.224, 23.398], [7.495, 3.207, 17.656], [9.009, 3.36, 19.792], [9.212, 6.141, 19.358], [0.333, 6.186, 23.02], [1.663, 7.323, 15.395], [3.637, 7.34, 19.314], [9.083, -0.222, 23.444], [9.152, 8.658, 19.746], [7.336, 4.711, 21.637], [2.082, 3.597, 21.927], [3.836, 2.187, 21.441], [0.514, 2.57, 14.629], [3.914, 0.408, 17.774], [10.209, 8.694, 12.926], [3.267, 9.651, 13.264], [3.549, 8.437, 15.144], [8.207, 10.354, 12.958], [10.135, 8.344, 15.002], [0.249, 5.32, 14.814], [6.779, 5.826, 18.414], [5.56, 9.111, 15.966], [5.876, 4.72, 16.045], [2.168, 1.135, 14.24], [7.554, 3.63, 15.333], [4.115, 5.649, 18.417], [9.537, 1.713, 12.204], [7.292, 10.145, 14.924], [6.719, 6.879, 16.07], [8.038, 5.195, 11.591], [8.492, 5.364, 16.34]]}, "notes_on_the_results": {"known_limit": "Where our DFT code holds a lanthanide's 4f shell in the core, it uses pslibrary's PAW files with an added f projector. That projector was set by agreement with VASP, so a repeat in VASP isn't wholly independent. "}, "run_times": ["melt and quench of 2 cells with the learned potential PET-MAD, 64 runs (163 atoms): 3,008 to 5,317 s each on 4 vCPUs (AMD EPYC, Intel Xeon).", "r²SCAN relaxation in our DFT code, 128 runs (163 atoms): 132 to 800 s each on 16 vCPUs (AMD EPYC, Intel Xeon).", "HSE06 single point in our DFT code, 4 runs (163 atoms): 485 to 1,202 s each on 16 vCPUs (AMD EPYC, Intel Xeon)."]}